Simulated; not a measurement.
{"material": "amorphous SiO₂/largely crystalline HfO₂ with an oxide layer of 75% Gd and 25% Ra", "family": "dipole layers between amorphous silica and largely crystalline hafnia", "design": {"dopant": "Gd", "codopant": "Ra", "share": 25}, "added_cations_1e14_per_cm2": {"Gd": 5.44, "Ra": 1.81}, "method": "Learned potentials made this structure. NEP89 quenched the two films, and PET-MAD relaxed them, and then, with every mass set to 25 u, melted the middle of the stack at 5000 K, held it at 3200 K for 4.5 ps, cooled it to 1400 K in 9 ps and then to 100 K, and relaxed it. r²SCAN in VASP at 420 eV (PAW, Γ point, dipole correction) then relaxed it for up to 12 steps, towards 0.12 eV/Å. Atoms tagged 0 stayed where the potentials put them, and those tagged 2 moved as one body. A threshold shift is the vacuum step of a blank, which is the same stack with a layer of HfO₂, less this stack's. The learned potential is poor for open 4f shells, so it melted Y in place of Gd, and only the DFT relaxation tells the two apart. There Gd is trivalent, with its 4f electrons held in the core, so their levels are left out of the gap. Our DFT code has no PAW file of Eu, Gd or Yb with 4f in the core, so VASP calculated these cells. The undoped ones are our DFT code's.", "check_against_measurements": "This method missed its check: for six elements, differences between mean shifts were 0.32 V off, where 0.25 was allowed and predicting no change gives 0.44. That supports a large change's direction, and not its size. The other quantities are unchecked. Measured with Gd alone, in other stacks: about −0.35 V from a cap of unknown dose, though +0.11 V without the gate's silicon overlayer (Caraveo-Frescas et al., Applied Physics Letters, 2012). No measured shift was compared for Ra.", "limits": "There is no silicon channel, gate metal or fixed charge, and the layer was put at the interface by hand. The potentials have no explicit long-range electrostatics. PET-MAD's energies favour large dipoles more than r²SCAN's do, so it probably exaggerates differences between layers. The slab's free faces can set its gap. The melt's height is fixed by an assumed volume for each oxide, which the added thickness mostly repeats.", "note": "This is one small glass. Its step scatters from glass to glass by 0.6 to 1.2 V, depending on the layer, so only the mean of many is a prediction. A state's shares are of its weight inside VASP's PAW spheres, and another division would give other shares.", "zero_of_the_shifts": "The blank only adds HfO₂ to HfO₂, which should shift nothing, yet its vacuum step lies 0.26 ± 0.05 V from that of the stack with no layer, for an unknown cause. So the zero of these shifts is unsure by about that much, and those from the blank were mostly more negative than the measured ones.", "threshold_shift_of_all_cells_V": {"mean": -0.665, "standard_error": 0.073, "cells": 128, "mean_from_the_stack_with_no_layer": -0.4}, "r2SCAN": {"vacuum_step_hafnia_less_silica_eV": -1.263, "slab_gap_eV": 3.73, "highest_filled_state_shares": {"O": 0.94, "Si": 0.0, "Hf": 0.03, "Ra": 0.01, "Gd": 0.02}, "lowest_empty_state_shares": {"O": 0.14, "Si": 0.0, "Hf": 0.85, "Ra": 0.0, "Gd": 0.01}, "threshold_shift_V": -0.165, "largest_force_left_eV_per_angstrom": 0.128, "dopants": {"Gd": {"effective_coordination_number": 5.5, "oxygen_bond_angstrom": 2.297, "share_of_its_oxygens_on_Si": 0.47, "share_of_its_oxygens_on_Hf": 0.63}, "Ra": {"effective_coordination_number": 5.76, "oxygen_bond_angstrom": 2.806, "share_of_its_oxygens_on_Si": 0.38, "share_of_its_oxygens_on_Hf": 0.62}}, "Si_O_Si_bridges": 42, "oxygens_on_one_Si": 12, "O_O_bonds": 0}, "structure_from_the_learned_potentials": {"cell_angstrom": [10.5, 10.5, 30.0], "elements": "O Si Si Si O O O Si O O O Si Si O Si O Si Si Si O Si O O Si O O O Si Si O O O O O Si O O Si O O Si O O O O Si O O Si O O O O Si O Si O O O Si Si O O Si O O O O O O O O O O O O O O O Hf O O O Hf O O O Hf O O Hf O Hf O O O O Hf O O O Hf O O Hf O O Hf Hf Hf O O O Hf O Hf O O O O O Hf Hf Hf Hf O O O Hf Hf O O Hf O O O Hf Hf Hf O Hf O O O O O Ra O Ra O O O Gd O Gd Gd Gd O O Gd Gd O O", "tags": "0011110000011011100100011010011000111010011111001101010011111000110111101221211111121212122121112112222112212112212122121212211112221222112122211111111111111111111", "positions_angstrom": [[3.377, 3.662, 6.142], [4.443, 4.417, 7.125], [7.274, 6.636, 9.3], [4.868, 0.07, 12.686], [1.754, 7.134, 16.146], [9.42, 9.426, 14.424], [4.053, 10.207, 8.59], [3.452, 9.07, 7.587], [10.32, 10.194, 5.955], [0.429, 7.787, 7.238], [9.6, 4.135, 7.453], [2.175, 10.011, 14.021], [4.297, 0.612, 9.872], [0.727, 4.237, 5.498], [7.641, 10.431, 17.324], [3.225, 1.856, 9.955], [9.934, 10.024, 13.014], [1.226, 7.245, 8.587], [0.24, 4.218, 8.572], [8.243, 5.378, 18.106], [5.361, 7.169, 7.07], [0.87, 9.965, 8.41], [9.397, 2.346, 5.464], [9.582, 8.629, 10.253], [10.473, 1.438, 10.441], [4.699, 8.564, 6.683], [7.832, 2.477, 11.07], [9.644, 3.925, 5.866], [10.428, 0.563, 9.085], [0.975, 0.051, 13.058], [9.234, 10.023, 9.504], [4.219, 6.012, 7.003], [7.773, 5.666, 8.097], [6.551, 6.678, 6.078], [9.374, 2.005, 11.566], [5.699, 1.516, 12.501], [10.156, 3.887, 9.988], [0.819, 9.331, 6.91], [5.864, 9.46, 13.198], [2.749, 7.837, 8.425], [1.814, 3.294, 6.344], [8.351, 7.73, 9.74], [3.574, 0.277, 13.665], [1.361, 5.826, 13.88], [7.271, 5.768, 10.729], [2.292, 6.949, 14.547], [6.019, 4.172, 6.733], [0.948, 5.666, 8.683], [6.198, 2.239, 11.108], [5.791, 1.297, 9.841], [9.992, 1.498, 7.832], [9.687, 8.933, 11.834], [1.41, 1.772, 5.934], [3.572, 3.442, 10.114], [2.364, 9.515, 6.459], [7.235, 5.285, 6.588], [2.144, 8.402, 13.81], [10.394, 3.108, 12.321], [0.48, 7.874, 9.888], [0.493, 4.281, 11.332], [8.275, 5.738, 12.058], [4.112, 3.984, 8.65], [5.928, 7.349, 8.598], [10.37, 1.303, 6.25], [5.011, 3.487, 11.023], [8.551, 9.067, 17.186], [1.483, 3.366, 7.942], [9.046, 0.845, 12.633], [4.216, 10.233, 11.22], [8.028, 4.507, 13.074], [3.863, 6.64, 14.681], [8.346, 4.826, 5.471], [0.474, 0.013, 18.03], [3.435, 5.275, 22.718], [10.434, 0.024, 22.715], [8.814, 1.17, 20.905], [6.934, 7.802, 22.528], [2.001, 3.869, 20.654], [3.288, 0.16, 19.632], [3.352, 5.241, 19.943], [3.716, 8.126, 18.582], [8.464, 6.697, 20.875], [8.498, 1.178, 16.864], [10.435, 3.801, 24.104], [1.401, 1.349, 20.915], [8.683, 2.508, 24.475], [6.708, 3.597, 16.109], [1.684, 1.138, 22.998], [9.518, 6.82, 15.991], [5.184, 7.76, 24.483], [3.435, 3.8, 24.101], [9.149, 9.143, 20.244], [5.186, 1.137, 22.998], [1.998, 6.706, 20.803], [2.413, 5.529, 18.185], [6.892, 7.461, 18.988], [3.433, 2.549, 22.514], [6.965, 5.372, 19.728], [10.369, 4.28, 16.322], [1.688, 4.948, 24.535], [3.434, 0.022, 22.712], [8.684, 6.393, 23.015], [1.684, 2.507, 24.469], [7.061, 0.144, 18.916], [10.429, 3.608, 20.51], [8.685, 10.204, 24.532], [10.435, 5.277, 22.722], [7.157, 2.116, 20.399], [10.434, 9.057, 24.11], [5.174, 3.399, 17.401], [3.929, 4.308, 16.189], [5.184, 2.506, 24.47], [10.427, 2.553, 22.517], [0.537, 5.836, 17.526], [5.185, 4.946, 24.534], [10.464, 7.435, 20.299], [10.426, 7.804, 22.529], [8.682, 7.761, 24.49], [1.221, 9.129, 20.437], [6.933, 2.55, 22.515], [6.776, 3.244, 18.83], [8.684, 1.14, 23.0], [7.206, 8.599, 20.552], [5.187, 6.389, 23.011], [6.936, 3.8, 24.103], [5.178, 5.912, 20.874], [5.282, 9.137, 20.587], [8.16, 6.986, 13.092], [3.303, 2.011, 20.454], [3.435, 9.056, 24.107], [6.936, 5.276, 22.72], [1.686, 10.203, 24.529], [0.004, 0.211, 19.881], [5.183, 10.202, 24.53], [1.682, 7.761, 24.482], [8.686, 4.948, 24.536], [7.888, 7.117, 17.208], [3.249, 8.713, 20.414], [6.935, 9.055, 24.109], [10.218, 2.499, 18.948], [1.685, 6.39, 23.012], [6.935, 0.022, 22.715], [3.432, 7.8, 22.527], [8.281, 3.917, 20.652], [2.17, 4.132, 10.894], [0.018, 7.616, 18.305], [5.402, 4.499, 13.981], [10.032, 5.585, 11.812], [1.816, 2.09, 16.821], [0.033, 5.377, 19.521], [5.285, 5.356, 18.385], [6.474, 7.047, 15.895], [0.192, 9.01, 16.467], [6.343, 9.958, 16.461], [4.061, 6.499, 16.901], [4.914, 10.142, 18.214], [9.826, 5.396, 14.347], [5.27, 1.522, 20.909], [3.946, 3.381, 19.225], [7.279, 8.591, 14.435], [8.53, 3.27, 17.25], [4.404, 1.556, 17.354], [1.779, 10.326, 15.546]]}, "structure_after_r2SCAN": {"cell_angstrom": [10.5, 10.5, 30.0], "elements": "O Si Si Si O O O Si O O O Si Si O Si O Si Si Si O Si O O Si O O O Si Si O O O O O Si O O Si O O Si O O O O Si O O Si O O O O Si O Si O O O Si Si O O Si O O O O O O O O O O O O O O O Hf O O O Hf O O O Hf O O Hf O Hf O O O O Hf O O O Hf O O Hf O O Hf Hf Hf O O O Hf O Hf O O O O O Hf Hf Hf Hf O O O Hf Hf O O Hf O O O Hf Hf Hf O Hf O O O O O Ra O Ra O O O Gd O Gd Gd Gd O O Gd Gd O O", "tags": "0011110000011011100100011010011000111010011111001101010011111000110111101221211111121212122121112112222112212112212122121212211112221222112122211111111111111111111", "positions_angstrom": [[3.377, 3.662, 6.142], [4.443, 4.417, 7.125], [7.277, 6.623, 9.303], [5.059, -0.172, 12.592], [1.944, 6.531, 15.903], [9.584, 9.183, 14.408], [4.053, 10.207, 8.59], [3.452, 9.07, 7.587], [10.32, 10.194, 5.955], [0.429, 7.787, 7.238], [9.6, 4.135, 7.453], [2.379, 9.529, 13.902], [4.408, 0.554, 9.868], [0.727, 4.237, 5.498], [7.967, 9.923, 17.231], [3.364, 1.81, 10.017], [10.072, 9.868, 13.031], [1.226, 7.245, 8.587], [0.24, 4.218, 8.572], [8.496, 4.857, 17.997], [5.361, 7.169, 7.07], [0.87, 9.965, 8.41], [9.397, 2.346, 5.464], [9.542, 8.642, 10.218], [10.592, 1.349, 10.48], [4.699, 8.564, 6.683], [7.982, 2.282, 11.1], [9.644, 3.925, 5.866], [10.428, 0.563, 9.085], [1.176, -0.347, 12.986], [9.209, 10.045, 9.473], [4.219, 6.012, 7.003], [7.773, 5.666, 8.097], [6.551, 6.678, 6.078], [9.548, 1.936, 11.637], [5.791, 1.34, 12.434], [10.328, 3.79, 10.021], [0.819, 9.331, 6.91], [6.138, 9.269, 13.036], [2.749, 7.837, 8.425], [1.814, 3.294, 6.344], [8.312, 7.766, 9.691], [3.763, -0.166, 13.58], [1.58, 5.321, 13.552], [7.402, 5.693, 10.68], [2.494, 6.438, 14.305], [6.019, 4.172, 6.733], [0.948, 5.666, 8.683], [6.341, 2.102, 11.07], [5.915, 1.205, 9.782], [9.992, 1.498, 7.832], [9.6, 8.926, 11.797], [1.41, 1.772, 5.934], [3.714, 3.396, 10.134], [2.364, 9.515, 6.459], [7.235, 5.285, 6.588], [2.326, 7.922, 13.618], [10.603, 3.066, 12.343], [0.446, 7.883, 9.867], [0.707, 4.26, 11.348], [8.451, 5.605, 11.975], [4.112, 3.984, 8.65], [5.928, 7.349, 8.598], [10.37, 1.303, 6.25], [5.201, 3.398, 10.985], [8.776, 8.496, 17.163], [1.483, 3.366, 7.942], [9.347, 0.827, 12.794], [4.392, 10.056, 11.127], [8.261, 4.288, 12.902], [4.06, 6.137, 14.452], [8.346, 4.826, 5.471], [0.785, -0.554, 17.972], [3.77, 4.681, 22.57], [10.769, -0.57, 22.567], [9.128, 0.588, 20.778], [7.268, 7.208, 22.38], [2.321, 3.313, 20.536], [3.602, -0.407, 19.527], [3.666, 4.68, 19.77], [3.997, 7.56, 18.481], [8.791, 6.112, 20.742], [8.897, 0.611, 16.767], [10.77, 3.207, 23.956], [1.754, 0.757, 20.806], [9.018, 1.913, 24.327], [7.045, 3.069, 16.034], [2.019, 0.544, 22.849], [9.732, 6.302, 15.918], [5.518, 7.166, 24.335], [3.77, 3.206, 23.952], [9.466, 8.565, 20.132], [5.521, 0.543, 22.85], [2.312, 6.118, 20.677], [2.693, 5.0, 18.047], [7.169, 6.901, 18.892], [3.768, 1.955, 22.366], [7.272, 4.793, 19.613], [10.68, 3.778, 16.194], [2.023, 4.354, 24.386], [3.769, -0.572, 22.564], [9.019, 5.799, 22.867], [2.018, 1.913, 24.32], [7.367, -0.338, 18.797], [10.758, 3.076, 20.397], [9.02, 9.61, 24.383], [10.77, 4.683, 22.574], [7.475, 1.536, 20.267], [10.768, 8.463, 23.962], [5.486, 2.863, 17.277], [4.238, 3.772, 16.076], [5.519, 1.912, 24.322], [10.762, 1.958, 22.368], [0.834, 5.32, 17.401], [5.52, 4.352, 24.385], [10.788, 6.865, 20.166], [10.76, 7.21, 22.381], [9.017, 7.167, 24.342], [1.544, 8.549, 20.343], [7.268, 1.956, 22.367], [7.049, 2.707, 18.747], [9.019, 0.546, 22.852], [7.53, 8.017, 20.437], [5.522, 5.795, 22.863], [7.271, 3.205, 23.955], [5.497, 5.329, 20.754], [5.611, 8.573, 20.462], [8.262, 6.79, 13.034], [3.626, 1.452, 20.314], [3.769, 8.462, 23.959], [7.271, 4.682, 22.572], [2.021, 9.608, 24.38], [0.336, -0.369, 19.809], [5.518, 9.608, 24.381], [2.017, 7.167, 24.334], [9.021, 4.354, 24.387], [8.094, 6.572, 17.087], [3.568, 8.155, 20.302], [7.27, 8.461, 23.961], [10.587, 1.951, 18.864], [2.019, 5.796, 22.864], [7.27, -0.572, 22.567], [3.767, 7.206, 22.378], [8.62, 3.334, 20.511], [2.351, 4.105, 10.89], [0.391, 7.087, 18.196], [5.734, 4.123, 13.878], [10.18, 5.544, 11.718], [2.116, 1.585, 16.743], [0.33, 4.822, 19.379], [5.552, 4.802, 18.283], [6.619, 6.601, 15.839], [0.425, 8.517, 16.361], [6.677, 9.548, 16.309], [4.334, 5.968, 16.715], [5.204, 9.584, 18.078], [10.05, 4.885, 14.248], [5.586, 0.972, 20.774], [4.213, 2.824, 19.067], [7.431, 8.309, 14.386], [8.876, 2.727, 17.17], [4.726, 1.022, 17.242], [2.047, 9.776, 15.449]]}, "run_times": ["melt and quench of 2 cells with the learned potential PET-MAD, 64 runs (163 atoms): 2,218 to 5,334 s each on 4 vCPUs (AMD EPYC, Intel Xeon).", "r²SCAN relaxation in VASP, 128 runs (163 atoms): 1,166 to 4,806 s each on 16 vCPUs (AMD EPYC, Intel Xeon).", "HSE06 single point in VASP, 4 runs (163 atoms): 1,309 to 2,585 s each on 16 vCPUs (AMD EPYC, Intel Xeon)."]}